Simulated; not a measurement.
{"formula": "Zn2VO4", "space_group": "C2/m", "property": "relaxed structure and formation energy", "method": {"name": "r²SCAN+U (U = 1 eV on V)", "program": "dft", "known_error": "On oxides and halides with a U in our tests, it missed measured formation enthalpies by 0.03 eV per atom and volumes by 1% on average. Its competing phases and elements may have used any of our builds. Put on one zero, their energies agreed within 0.13 meV per atom in nine of ten, but about one magnetic run in fifty ended in another state."}, "notes": ["A learned potential took the relaxation's first steps, and DFT finished it. No distortion of lower symmetry was looked for, except any that an order of spins or orbitals brings, so the crystal may be unstable against one.", "The hull is built from a list of measured and predicted phases of these elements, in the same method. Most of those were relaxed by a learned potential and then loosely by DFT, which in a few left the potential's cell as it was.", "The energies of the metals with a U, and of O₂, F₂ and Cl₂, each have a shift that is fitted to measured formation enthalpies.", "A label such as O1 counts that element's sites, in the structure's order.", "The formation energy is relative to hcp Zn, V's fitted energy and O₂'s fitted energy.", "In our tests on six oxides and oxyhalides of Ti or V with one d electron, the gap in r²SCAN with a U was 0.1 to 0.7 eV too narrow in three, but about 0.8 too wide in the three whose measured gaps are only 0.1 to 0.2 eV.", "r²SCAN+U can choose the wrong magnetic order, or give one to a crystal that really has none.", "A U can give moments to a compound with one d electron that really has none, as it does the metal SrVO₃, and VO₂, whose ions really pair."], "caution": "Some of these results are doubtful; see the notes after them.", "values": {"formation_energy_eV_per_atom": -1.969, "energy_above_hull_meV_per_atom": 73, "band_gap_eV": 1.25, "gap_is_direct": false, "least_direct_gap_eV": 1.31, "density_g_per_cm3": 5.58, "volume_Å3_per_atom": 10.45, "magnetic_order": "ferromagnetic", "kind_of_order_is_decided_in_this_method": true, "net_moment_μB_per_formula_unit": 1.0, "dimensions_of_bonding": 3, "is_polar": false, "nearest_neighbours_Å": {"V–O": 1.87, "Zn–O": 1.89}, "neighbours": {"Zn": "6 O (4 at 1.89 to 2.10 and 2 at 2.71 Å)", "V": "6 O (2 at 1.87 and 4 at 2.00 Å) [VO₆ octahedron, angles 80 to 100°]", "O1": "1 V at 1.87 Å and 3 Zn (2 at 1.97 and 1 at 2.10 Å)", "O2": "3 Zn (1 at 1.89 and 2 at 2.71 Å) and 2 V at 2.00 Å"}, "shortest_distances_of_other_pairs_Å": {"Zn–Zn": 2.97, "Zn–V": 3.0, "V–V": 3.06}, "lowest_mixture_of_other_formulas": [{"formula": "Zn3V2O8", "space_group": "Cmce", "share_of_atoms": 0.464, "formation_energy_eV_per_atom": -2.085, "structure_is_from": "the Materials Project"}, {"formula": "ZnO", "space_group": "P6_3mc", "share_of_atoms": 0.286, "formation_energy_eV_per_atom": -1.71, "structure_is_from": "the Materials Project"}, {"formula": "ZnV2O4", "space_group": "I4_1/a", "share_of_atoms": 0.25, "formation_energy_eV_per_atom": -2.34, "structure_is_from": "the Materials Project"}], "energy_above_that_mixture_meV_per_atom": 73}, "measured": ["Measured on Zn2VO4 (Fd-3m): density 5200 kg/m³."], "structure": {"cell": {"a": 10.351, "b": 3.064, "c": 5.082, "beta": 114.78}, "sites": [["Zn", "4i", 0.3168, 0, 0.3391], ["V", "2a", 0, 0, 0], ["O", "4i", 0.1265, 0, 0.3917], ["O", "4i", 0.3902, 0, 0.0557]], "relaxed_in": "r²SCAN+U (U = 1 eV on V)", "before_relaxation": {"source": "a calculated one from the Alexandria database", "space_group": "C2/m", "cell": {"a": 11.046, "b": 3.132, "c": 5.109, "beta": 109.59}, "sites": [["Zn", "4i", 0.3387, 0, 0.4009], ["V", "2a", 0, 0, 0], ["O", "4i", 0.1441, 0, 0.3447], ["O", "4i", 0.4239, 0, 0.1355]]}}, "notes_on_the_results": {"notes": ["The crystal's relaxation moved far from the starting structure.", "Through its 6 O, Zn shares a face with 1 V, edges with 6 Zn, and corners with 6 V. Through its 6 O, V shares faces with 2 Zn, edges with 2 V, and corners with 12 Zn.", "Another structure of this formula, one from the Materials Project in space group Imma, lies 52 meV per atom below the crystal. That structure has a formation energy of −2.021 eV per atom and 10.6 Å³ per atom, and is listed with 14 atoms in its primitive cell. On its own mesh of k-points, that structure's gap is 1.3 eV in r²SCAN+U (a full calculation may find another magnetic order, and a gap that differs by about 1 eV).", "Occupations of the d shells' natural orbitals, out of 1 for each spin, with U = 1 eV on V: V, majority 0.99, 0.37, 0.29, 0.23, 0.22 and minority 0.31, 0.28, 0.18, 0.17, 0.09.", "The electrons with a U may settle in several states, and this is the lowest that a search found in this cell.", "The band gap is indirect, from a point near k = (0.91, 0.23, −0.38) to a point near k = (0.28, 0.33, −0.5). Both edges of the gap belong to the majority spin. The least direct gap within one spin lies at a point near k = (0.99, 0.24, −0.34). Here k is in the reciprocal axes of the conventional cell."]}, "run_times": {"relaxation_and_ground_state": ["The learned potential PET-OMat, first guess at the structure, which DFT may not use (7 atoms): 7 s on 4 vCPUs (Intel Xeon).", "r²SCAN+U single point, 19 runs: from 6 s (7 atoms, 64 k-points, spin-polarised, light settings) to 25 s (7 atoms, 576 k-points, spin-polarised) on 4 vCPUs (AMD EPYC), summing to 4.2 min.", "r²SCAN+U single point, 7 runs (spin-polarised): from 7 s (14 atoms, 196 k-points, light settings) to 33 s (28 atoms, 144 k-points) on 16 vCPUs (AMD EPYC), summing to 98 s.", "r²SCAN+U search for the lowest filling of the orbitals, 2 runs (7 atoms, 36 k-points, spin-polarised, light settings): 6 to 15 s each on 4 vCPUs (AMD EPYC).", "r²SCAN+U relaxation, 2 runs (spin-polarised): 32 s (28 atoms, 40 k-points, 7 steps) and 50 s (7 atoms, 135 k-points, 13 steps) on 16 vCPUs.", "r²SCAN+U relaxation (7 atoms, 135 k-points, spin-polarised, 2 steps): 14 s on 4 vCPUs (AMD EPYC).", "r²SCAN+U single point with band energies, 3 runs (7 atoms, 576 k-points, spin-polarised): from 9 s (bands at 45 k-points) to 16 s (bands at 241 k-points) on 16 vCPUs (AMD EPYC), summing to 37 s.", "Together these used 77 vCPU-minutes."]}}